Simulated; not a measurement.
{"formula": "TlTaH2Cl8", "space_group": "P-1", "property": "Bader charges", "method": {"name": "r²SCAN+rVV10, with Bader's analysis of the density", "program": "our DFT code", "known_error": "In our tests on over 100 crystals, our DFT code's and VASP's mean charges of an element differed by 0.01 e in the median, and by about 0.3 e at most, in perchlorates, where our DFT code's match a calculation with all the electrons."}, "notes": ["Sites are numbered by element in the order of the structure's list, and are given only where an element's atoms differ by 0.05 e or more.", "A Bader charge is not an oxidation state: in a salt it's usually smaller, and in an alloy it also counts how the atoms share the space.", "Our own script averages the atoms' charges, and gives any maximum of the density on a bond between two like atoms of a non-metal or metalloid to those atoms.", "The values leave out spin–orbit coupling.", "The remaining notes are on the crystal's structure and ground state.", "The gap of a halide in r²SCAN+rVV10 is typically 25 to 35% too narrow, by our tests."], "caution": "The crystal's structure or ground state is in some doubt; see the notes after the results.", "structure": {"cell": {"a": 6.415, "b": 6.2, "c": 8.123, "alpha": 79.03, "beta": 72.62, "gamma": 81.96}, "sites": [["Tl", "1a", 0, 0, 0], ["Ta", "1f", 0.5, 0, 0.5], ["H", "2i", 0.2768, 0.4435, 0.2036], ["Cl", "2i", 0.1682, 0.8378, 0.6348], ["Cl", "2i", 0.2217, 0.4912, 0.0577], ["Cl", "2i", 0.3007, 0.348, 0.4699], ["Cl", "2i", 0.5198, 0.0558, 0.7748]], "relaxed_in": "r²SCAN+rVV10", "starting_structure": "a calculated one from the Alexandria database"}, "values": {"mean_charges_e": {"Tl": 0.82, "Ta": 2.62, "H": 0.37, "Cl": -0.52}, "charges_of_unlike_sites_e": {"Cl1": -0.56, "Cl2": -0.38, "Cl3": -0.56, "Cl4": -0.58}, "mean_basin_volumes_Å3": {"Tl": 32.3, "Ta": 10.7, "H": 3.8, "Cl": 30.8}}, "ground_state": {"method": "r²SCAN+rVV10", "program": "our DFT code", "energy_above_hull_meV_per_atom": 28, "magnetic_order": "none"}, "notes_on_the_results": {"notes": ["The remaining notes are on the crystal's structure and ground state.", "The crystal's relaxation moved far from the starting structure."]}, "run_times": {"this_property": ["Our DFT code, r²SCAN+rVV10 single point with Bader charges (12 atoms, 144 k-points): 17 s on 16 vCPUs (Intel Xeon)."]}}